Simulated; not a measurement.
{"formula": "Y2RhZn", "space_group": "Amm2", "property": "orbital make-up of the electronic states", "method": {"name": "r²SCAN, with Löwdin's projections of the states", "program": "our DFT code", "known_error": "In our tests on 61 crystals, our DFT code and VASP agreed within 0.05 eV on a centre and 1 point on a share nine times in ten, but another choice of orbitals often changes a share by 10 to 60% of itself, and typically moves a centre by 0.1 eV, or by 0.3 for an early metal's d and 0.7 for a metal's p."}, "notes": ["Our DFT code projects the states on free atoms' orbitals, made orthogonal by Löwdin's method, and our own script averages over energy, so counts and shares are approximate.", "A shell's centre is the mean energy of the middle 80% of its filled states, over all its element's atoms, and its marks are the means around their 10% and 90% points. Its count includes its share of the bonds, so a formally empty shell has one too.", "In our tests against measurement (in arXiv:1505.05245 and arXiv:2007.11150), r²SCAN put the d states of Zn and Cd 1.6 to 3.2 eV too high.", "Energies are from the Fermi level, and states are counted down to −12 eV, or −17 for Y 4d and Zn 3d. A shell may have gaps between its marks, so its centre is a mean and needn't be a level. Weight in a distant band can pull a mark far out, and the centre too.", "Densities of states are of both spins, and are converged to about 5%, except beside narrow peaks and in dips. Those at the Fermi level are averaged over about 0.1 eV, so beside a steep edge they take in its tail.", "The rest of the states lies in shells that aren't named, such as most elements' outer s, or in no orbital, as between the atoms. Most metals' empty p shells aren't projected on, so their neighbours' counts and shares take in part of that weight.", "The d shell of Y is wide enough to take in part of the neighbours' states, so its weight in the filled states and at the Fermi level can be too high."], "values": {"filled_shells": {"Y 4d": {"electrons_per_atom": 2.1, "centre_eV": -1.86, "lower_mark_eV": -4.3, "upper_mark_eV": -0.2}, "Rh 4d": {"electrons_per_atom": 8.5, "centre_eV": -2.33, "lower_mark_eV": -3.1, "upper_mark_eV": -1.4}, "Zn 3d": {"electrons_per_atom": 9.9, "centre_eV": -7.44, "lower_mark_eV": -7.5, "upper_mark_eV": -7.4}}, "states_at_the_fermi_level_per_eV_per_atom": 0.71, "mean_states_per_eV_per_atom_in_ranges_from_the_fermi_level": {"−1.5 to 0 eV": 0.58, "−0.3 to 0 eV": 0.69, "0 to 0.3 eV": 0.78, "0 to 1.5 eV": 0.85}, "shares_at_the_fermi_level_percent": {"Y 4d": 63, "Rh 4d": 8, "the rest": 28}, "states_at_the_fermi_level_per_eV_per_atom_of_its_element": {"Y 4d": 0.9, "Rh 4d": 0.22, "Zn 3d": 0.014}}, "structure": {"cell": {"a": 4.332, "b": 3.866, "c": 10.635}, "sites": [["Y", "2a", 0, 0, 0], ["Y", "2b", 0.5, 0, 0.2788], ["Rh", "2a", 0, 0, 0.7124], ["Zn", "2b", 0.5, 0, 0.5688]], "relaxed_in": "r²SCAN", "starting_structure": "a calculated one from the Alexandria database"}, "ground_state": {"method": "r²SCAN", "program": "our DFT code", "energy_above_hull_meV_per_atom": 26, "magnetic_order": "none"}, "notes_on_the_results": {"notes": ["Within 1.5 eV of the Fermi level the density of states, per eV and atom and averaged over about 0.1 eV, is highest (1.11) at +0.70 eV. Within 1.5 eV of the Fermi level it is lowest (0.36) at −1.35 eV.", "The remaining notes are on the crystal's structure and ground state.", "Another structure of this formula, one from Alexandria in space group P2_1/m, lies 17 meV per atom below the crystal."]}, "run_times": {"this_property": ["Our DFT code, r²SCAN single point with density of states (4 atoms, 800 k-points, 4,860-point k-mesh for the density of states): 43 s on 16 vCPUs (Intel Xeon)."]}}